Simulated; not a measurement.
{"material": "amorphous TiO₂ on InP", "family": "amorphous insulators on silicon, germanium and other cubic channels", "design": {"channel": "InP", "host": "Ti", "guest": null, "share": 0.1, "nitrogen": 0}, "what": "one periodic stack of amorphous TiO₂ and InP(001), with two interfaces", "formula": "In48Ti48O108P40", "method": "A stack is periodic, with two abrupt interfaces on InP(001), and has no native oxide, interlayer, hydrogen or fixed charge. Both of the channel's faces end in In. The insulator has just enough extra anions to take the electrons of the faces' cut bonds. The insulator was melted and quenched between the faces by the learned potential PET-MAD, with every mass set to 25 u, under restraints that keep the channel whole, its back bonds free of anions, the anions apart and the film unpolarised. Then r²SCAN relaxed it for up to about eight steps at one k-point, with the channel's inner planes held, and lined up the two sides by the potentials at their atoms. The insulator's edges are medians over 6 cells of the glass alone, which PET-MAD quenched and r²SCAN relaxed. They are from PBE0 with 1/ε∞ of exact exchange, in one snapshot of PET-MAD's zero-point and 300 K vibrations. The channel's edges are HSE06's at r²SCAN's lattice, with the valence edge raised as spin–orbit coupling raises r²SCAN's. The code is our DFT code, but for the channel's lattice and spin–orbit shift and the glass's ε∞, which are VASP's.", "check_against_measurements": {"summary": "This method failed its check, against internal photoemission from one group on 12 channels and photoemission from seven groups on silicon. Between channels, a change in the insulator's conduction edge over the channel's valence edge was 0.68 eV off (root mean square), where 0.5 was allowed and predicting no change gives 0.70. A change of insulator was 0.69 eV off for electrons, against 0.64, and 0.87 for holes, against 0.92. Without silica, both were about twice as far off as predicting no change. Against internal photoemission, the conduction edges of insulators other than silica lay 0.5 eV too low on silicon, on average, and 0.5 eV too high on germanium. Barriers for holes were 0.7 eV too high on average, and Al₂O₃'s and HfO₂'s on silicon 0.9 to 2.3 eV too high. Nine of the alloy channels weren't compared, SiGe among them. The channel's gap, which the barrier for electrons subtracts, is unchecked, as are the density, the permittivity and the bonds.", "properties": {}}, "caveats": ["The potential feels no long-range field, and it sets where the ions near the interface end up, and so the interface's dipole. Melting eight pairs again in r²SCAN moved their mean barriers by up to 0.7 eV, and the standard errors leave that out.", "A stack has a gap if r²SCAN gives it over 0.3 eV at its one k-point. The others are averaged in, and the mean is unsound if they are the majority.", "By our own rule, a cell is partly crystallised if its cations' strongest Bragg peak is over half a perfect crystal's. Glassy ones have 0.15 to 0.4 of it, and some lie between.", "The hybrid's gaps of these glasses can miss those of real films by about 2 eV either way. Silica's is 9.9 eV against a measured 8.9 (Afanas'ev and Stesmans, 2000)."], "this_stack": {"electron_barrier_ev": 1.292, "hole_barrier_ev": 2.04, "r2scan_gap_at_one_k_point_ev": 1.663}, "mean_of_all_stacks": {"electron_barrier_ev": 1.277, "hole_barrier_ev": 2.055, "percent_with_a_gap": 100.0}, "partly_crystallised": false, "strongest_bragg_peak_of_the_cations": 0.21, "mean_atom_of_the_channel_faces": {"bonds_to_insulator_anions": 2.625, "bonds_to_insulator_cations": 0.438, "bonds_along_the_face": 0.0, "share_with_under_four_bonds": 0.0}, "largest_force_left_ev_angstrom": 0.158, "quench_ps": 13.8, "structure_from_learned_potential": {"lattice_angstrom": [[11.81, 0.0, 0.0], [0.0, 11.81, 0.0], [0.0, 0.0, 31.754]], "sites_fractional": [["In", 0.9861, 0.0214, 0.4652], ["In", 0.2378, 0.2445, 0.4687], ["In", 0.9967, 0.4929, 0.4553], ["In", 0.2183, 0.7241, 0.449], ["In", 0.5111, 0.0083, 0.4761], ["In", 0.7604, 0.2545, 0.4712], ["In", 0.4736, 0.4629, 0.4743], ["In", 0.7572, 0.7762, 0.4612], ["P", 0.1334, 0.3707, 0.415], ["P", 0.3741, 0.117, 0.4247], ["P", 0.1104, 0.8844, 0.4177], ["P", 0.3809, 0.6114, 0.4214], ["P", 0.6228, 0.3739, 0.4245], ["P", 0.8669, 0.1338, 0.4126], ["P", 0.6154, 0.8811, 0.4168], ["P", 0.8662, 0.6276, 0.4177], ["In", 0.0011, 0.2496, 0.3704], ["In", 0.2513, 0.0009, 0.3734], ["In", 0.9948, 0.749, 0.371], ["In", 0.2535, 0.4989, 0.3705], ["In", 0.4979, 0.2455, 0.3758], ["In", 0.7468, 0.9993, 0.3709], ["In", 0.5001, 0.7469, 0.3725], ["In", 0.7424, 0.4966, 0.3731], ["P", 0.125, 0.125, 0.3254], ["P", 0.375, 0.375, 0.3254], ["P", 0.125, 0.625, 0.3254], ["P", 0.375, 0.875, 0.3254], ["P", 0.625, 0.125, 0.3254], ["P", 0.875, 0.375, 0.3254], ["P", 0.625, 0.625, 0.3254], ["P", 0.875, 0.875, 0.3254], ["In", 0.0, 0.0, 0.2789], ["In", 0.25, 0.25, 0.2789], ["In", 0.0, 0.5, 0.2789], ["In", 0.25, 0.75, 0.2789], ["In", 0.5, 0.0, 0.2789], ["In", 0.75, 0.25, 0.2789], ["In", 0.5, 0.5, 0.2789], ["In", 0.75, 0.75, 0.2789], ["P", 0.125, 0.375, 0.2324], ["P", 0.375, 0.125, 0.2324], ["P", 0.125, 0.875, 0.2324], ["P", 0.375, 0.625, 0.2324], ["P", 0.625, 0.375, 0.2324], ["P", 0.875, 0.125, 0.2324], ["P", 0.625, 0.875, 0.2324], ["P", 0.875, 0.625, 0.2324], ["In", 0.0, 0.25, 0.186], ["In", 0.25, 0.0, 0.186], ["In", 0.0, 0.75, 0.186], ["In", 0.25, 0.5, 0.186], ["In", 0.5, 0.25, 0.186], ["In", 0.75, 0.0, 0.186], ["In", 0.5, 0.75, 0.186], ["In", 0.75, 0.5, 0.186], ["P", 0.125, 0.125, 0.1395], ["P", 0.375, 0.375, 0.1395], ["P", 0.125, 0.625, 0.1395], ["P", 0.375, 0.875, 0.1395], ["P", 0.625, 0.125, 0.1395], ["P", 0.875, 0.375, 0.1395], ["P", 0.625, 0.625, 0.1395], ["P", 0.875, 0.875, 0.1395], ["In", 0.9951, 0.0034, 0.0928], ["In", 0.2506, 0.2531, 0.0926], ["In", 0.0013, 0.5012, 0.0898], ["In", 0.2467, 0.7483, 0.093], ["In", 0.5057, 0.9986, 0.0926], ["In", 0.7465, 0.2563, 0.0907], ["In", 0.503, 0.4965, 0.0915], ["In", 0.7507, 0.7493, 0.0934], ["P", 0.1277, 0.3726, 0.0449], ["P", 0.3915, 0.1392, 0.0497], ["P", 0.118, 0.8739, 0.0465], ["P", 0.367, 0.6161, 0.047], ["P", 0.6258, 0.3805, 0.0395], ["P", 0.8685, 0.1252, 0.0442], ["P", 0.621, 0.8634, 0.0466], ["P", 0.8727, 0.633, 0.0435], ["In", 0.0094, 0.2341, 0.9989], ["In", 0.2612, 0.001, 0.0136], ["In", 0.9874, 0.7647, 0.9954], ["In", 0.2548, 0.4921, 0.9955], ["In", 0.5019, 0.2503, 0.9905], ["In", 0.7404, 0.9928, 0.0006], ["In", 0.4719, 0.7508, 0.0011], ["In", 0.7301, 0.5333, 0.9951], ["O", 0.8954, 0.768, 0.8475], ["O", 0.0857, 0.5434, 0.5824], ["O", 0.7268, 0.8984, 0.6653], ["Ti", 0.2437, 0.0192, 0.796], ["O", 0.9899, 0.9276, 0.7783], ["O", 0.4098, 0.3488, 0.6772], ["O", 0.7111, 0.6949, 0.5158], ["Ti", 0.5751, 0.7107, 0.9194], ["Ti", 0.2316, 0.7226, 0.7907], ["O", 0.631, 0.9093, 0.5124], ["O", 0.8348, 0.388, 0.7217], ["Ti", 0.3869, 0.5662, 0.5704], ["Ti", 0.3618, 0.6226, 0.89], ["O", 0.684, 0.2191, 0.8497], ["Ti", 0.3862, 0.8828, 0.7261], ["O", 0.2471, 0.5023, 0.6907], ["O", 0.1694, 0.1542, 0.7853], ["O", 0.8126, 0.5444, 0.9367], ["O", 0.7777, 0.124, 0.7202], ["O", 0.8764, 0.1224, 0.508], ["O", 0.6439, 0.2999, 0.6902], ["O", 0.2589, 0.973, 0.741], ["Ti", 0.7534, 0.0223, 0.5221], ["Ti", 0.3811, 0.0773, 0.8697], ["O", 0.7182, 0.1015, 0.5731], ["O", 0.9202, 0.3506, 0.484], ["O", 0.7227, 0.7414, 0.9034], ["Ti", 0.9162, 0.84, 0.553], ["Ti", 0.7954, 0.2657, 0.6925], ["Ti", 0.9795, 0.2127, 0.6258], ["O", 0.486, 0.4642, 0.5409], ["O", 0.7712, 0.9251, 0.7445], ["O", 0.5311, 0.0681, 0.8905], ["O", 0.8345, 0.0861, 0.8096], ["O", 0.1828, 0.3765, 0.8271], ["Ti", 0.0079, 0.6711, 0.6143], ["O", 0.8657, 0.8981, 0.4945], ["O", 0.228, 0.2194, 0.6888], ["O", 0.8755, 0.6066, 0.6283], ["O", 0.1491, 0.7557, 0.5828], ["O", 0.344, 0.8121, 0.6777], ["O", 0.9443, 0.3678, 0.9663], ["O", 0.209, 0.7359, 0.8994], ["O", 0.0378, 0.9265, 0.8776], ["O", 0.9809, 0.7223, 0.9302], ["Ti", 0.184, 0.4156, 0.5802], ["O", 0.1289, 0.3462, 0.5291], ["O", 0.6176, 0.5044, 0.6448], ["Ti", 0.32, 0.364, 0.9064], ["O", 0.1922, 0.8769, 0.8228], ["Ti", 0.9099, 0.4287, 0.9177], ["O", 0.3502, 0.3992, 0.7656], ["O", 0.8445, 0.5643, 0.8554], ["O", 0.952, 0.8235, 0.6126], ["Ti", 0.715, 0.2557, 0.5838], ["Ti", 0.1143, 0.6229, 0.9258], ["O", 0.5844, 0.0694, 0.9769], ["Ti", 0.6274, 0.7775, 0.5495], ["Ti", 0.9779, 0.4148, 0.7424], ["O", 0.8537, 0.3161, 0.8868], ["Ti", 0.5495, 0.3681, 0.6553], ["O", 0.1215, 0.1123, 0.6159], ["O", 0.3664, 0.7827, 0.768], ["O", 0.9496, 0.8171, 0.6997], ["O", 0.8446, 0.6892, 0.7671], ["Ti", 0.8863, 0.0569, 0.7607], ["O", 0.5083, 0.6448, 0.8734], ["O", 0.5918, 0.2851, 0.9352], ["O", 0.2562, 0.5182, 0.9256], ["O", 0.2144, 0.0856, 0.8629], ["O", 0.1217, 0.3241, 0.6192], ["O", 0.2407, 0.7699, 0.5114], ["Ti", 0.0147, 0.8486, 0.8263], ["O", 0.7223, 0.6888, 0.6926], ["O", 0.9781, 0.2483, 0.6813], ["O", 0.9193, 0.0604, 0.6274], ["Ti", 0.9571, 0.9998, 0.923], ["O", 0.3501, 0.1025, 0.9359], ["O", 0.0195, 0.1321, 0.9386], ["Ti", 0.4826, 0.9874, 0.9455], ["O", 0.5608, 0.862, 0.9343], ["O", 0.5263, 0.952, 0.7201], ["Ti", 0.1326, 0.6526, 0.5391], ["Ti", 0.8511, 0.6733, 0.8967], ["O", 0.8112, 0.276, 0.6323], ["O", 0.1224, 0.6223, 0.9822], ["O", 0.9582, 0.2131, 0.7594], ["Ti", 0.834, 0.1808, 0.8597], ["Ti", 0.3493, 0.8119, 0.5482], ["Ti", 0.8132, 0.7824, 0.7236], ["O", 0.9688, 0.6955, 0.5472], ["O", 0.7717, 0.895, 0.5692], ["O", 0.3051, 0.2807, 0.5799], ["Ti", 0.035, 0.9698, 0.6142], ["O", 0.4117, 0.2459, 0.8736], ["O", 0.6055, 0.6418, 0.9714], ["O", 0.4783, 0.7241, 0.5365], ["Ti", 0.2863, 0.3697, 0.7135], ["O", 0.6626, 0.1037, 0.4847], ["Ti", 0.5692, 0.2215, 0.8864], ["Ti", 0.084, 0.1921, 0.7295], ["Ti", 0.0767, 0.8909, 0.7129], ["Ti", 0.669, 0.0008, 0.7043], ["O", 0.2957, 0.6388, 0.8338], ["Ti", 0.4254, 0.0228, 0.5829], ["O", 0.1809, 0.1579, 0.9901], ["O", 0.3909, 0.909, 0.9846], ["O", 0.6575, 0.7115, 0.6019], ["O", 0.4701, 0.1447, 0.547], ["O", 0.0193, 0.9539, 0.5557], ["O", 0.3541, 0.7046, 0.5994], ["Ti", 0.2434, 0.2, 0.6319], ["O", 0.1661, 0.965, 0.9391], ["O", 0.5641, 0.3004, 0.6002], ["O", 0.9399, 0.2578, 0.5713], ["O", 0.265, 0.5538, 0.5357], ["O", 0.7174, 0.3118, 0.5336], ["O", 0.1254, 0.3497, 0.7372], ["O", 0.3068, 0.911, 0.5941], ["O", 0.9657, 0.4828, 0.7914], ["Ti", 0.2863, 0.475, 0.8096], ["O", 0.5501, 0.9368, 0.5961], ["O", 0.0003, 0.2049, 0.8457], ["O", 0.8905, 0.9228, 0.9684], ["O", 0.3685, 0.3575, 0.961], ["O", 0.1338, 0.9048, 0.6568], ["Ti", 0.6904, 0.9787, 0.6176], ["O", 0.8364, 0.0623, 0.8973], ["O", 0.3659, 0.1073, 0.6255], ["O", 0.3216, 0.4759, 0.6064], ["O", 0.0157, 0.5418, 0.7112], ["O", 0.4012, 0.9463, 0.5256], ["Ti", 0.9209, 0.6235, 0.8104], ["Ti", 0.1406, 0.2279, 0.8419], ["O", 0.6445, 0.0854, 0.654], ["Ti", 0.1485, 0.6094, 0.7098], ["O", 0.0971, 0.621, 0.4813], ["O", 0.3562, 0.9259, 0.8882], ["O", 0.1547, 0.7648, 0.7349], ["O", 0.3732, 0.4636, 0.8639], ["O", 0.4106, 0.6903, 0.9392], ["Ti", 0.0006, 0.2557, 0.5198], ["Ti", 0.1929, 0.1275, 0.9353], ["O", 0.035, 0.5139, 0.8996], ["O", 0.0973, 0.1489, 0.4898], ["O", 0.3853, 0.0493, 0.812], ["O", 0.3824, 0.3176, 0.4969], ["Ti", 0.2501, 0.7906, 0.6324], ["O", 0.1926, 0.272, 0.9029], ["O", 0.035, 0.0442, 0.7162], ["Ti", 0.4383, 0.2939, 0.5537], ["Ti", 0.2065, 0.8894, 0.8902], ["Ti", 0.7194, 0.6229, 0.6416], ["O", 0.2138, 0.578, 0.767], ["O", 0.1321, 0.6792, 0.6548], ["O", 0.0665, 0.7034, 0.8103]]}, "structure_after_r2scan": {"lattice_angstrom": [[11.81, 0.0, 0.0], [0.0, 11.81, 0.0], [0.0, 0.0, 31.754]], "sites_fractional": [["In", 0.9969, 0.014, 0.4695], ["In", 0.2403, 0.2416, 0.4697], ["In", 0.0028, 0.4901, 0.4573], ["In", 0.2247, 0.72, 0.4515], ["In", 0.517, 0.0022, 0.4715], ["In", 0.7539, 0.2533, 0.4653], ["In", 0.4698, 0.4562, 0.4696], ["In", 0.76, 0.7746, 0.4609], ["P", 0.1355, 0.3677, 0.4158], ["P", 0.3754, 0.1173, 0.4247], ["P", 0.1166, 0.88, 0.4205], ["P", 0.3818, 0.6093, 0.42], ["P", 0.6195, 0.3734, 0.4208], ["P", 0.8747, 0.1258, 0.4147], ["P", 0.6173, 0.875, 0.4157], ["P", 0.8708, 0.6248, 0.4194], ["In", 0.0001, 0.2482, 0.3709], ["In", 0.2511, 0.0005, 0.3735], ["In", 0.9969, 0.7501, 0.3717], ["In", 0.2514, 0.4976, 0.3701], ["In", 0.4957, 0.2442, 0.3739], ["In", 0.7494, 0.0005, 0.3711], ["In", 0.4981, 0.7451, 0.3711], ["In", 0.7451, 0.4984, 0.3724], ["P", 0.125, 0.125, 0.3254], ["P", 0.375, 0.375, 0.3254], ["P", 0.125, 0.625, 0.3254], ["P", 0.375, 0.875, 0.3254], ["P", 0.625, 0.125, 0.3254], ["P", 0.875, 0.375, 0.3254], ["P", 0.625, 0.625, 0.3254], ["P", 0.875, 0.875, 0.3254], ["In", 0.0, 0.0, 0.2789], ["In", 0.25, 0.25, 0.2789], ["In", 0.0, 0.5, 0.2789], ["In", 0.25, 0.75, 0.2789], ["In", 0.5, 0.0, 0.2789], ["In", 0.75, 0.25, 0.2789], ["In", 0.5, 0.5, 0.2789], ["In", 0.75, 0.75, 0.2789], ["P", 0.125, 0.375, 0.2324], ["P", 0.375, 0.125, 0.2324], ["P", 0.125, 0.875, 0.2324], ["P", 0.375, 0.625, 0.2324], ["P", 0.625, 0.375, 0.2324], ["P", 0.875, 0.125, 0.2324], ["P", 0.625, 0.875, 0.2324], ["P", 0.875, 0.625, 0.2324], ["In", 0.0, 0.25, 0.186], ["In", 0.25, 0.0, 0.186], ["In", 0.0, 0.75, 0.186], ["In", 0.25, 0.5, 0.186], ["In", 0.5, 0.25, 0.186], ["In", 0.75, 0.0, 0.186], ["In", 0.5, 0.75, 0.186], ["In", 0.75, 0.5, 0.186], ["P", 0.125, 0.125, 0.1395], ["P", 0.375, 0.375, 0.1395], ["P", 0.125, 0.625, 0.1395], ["P", 0.375, 0.875, 0.1395], ["P", 0.625, 0.125, 0.1395], ["P", 0.875, 0.375, 0.1395], ["P", 0.625, 0.625, 0.1395], ["P", 0.875, 0.875, 0.1395], ["In", 0.9942, 0.0044, 0.0936], ["In", 0.2483, 0.2546, 0.0928], ["In", 0.9997, 0.5029, 0.0903], ["In", 0.2458, 0.7492, 0.0932], ["In", 0.5049, 0.999, 0.0928], ["In", 0.7444, 0.2578, 0.0914], ["In", 0.5029, 0.497, 0.0923], ["In", 0.7502, 0.7495, 0.0939], ["P", 0.1261, 0.3766, 0.0457], ["P", 0.3858, 0.1368, 0.0509], ["P", 0.1165, 0.8756, 0.048], ["P", 0.3677, 0.6174, 0.0483], ["P", 0.6219, 0.3795, 0.0406], ["P", 0.8654, 0.1248, 0.0463], ["P", 0.6206, 0.8631, 0.0475], ["P", 0.8709, 0.6326, 0.0444], ["In", 0.0058, 0.2356, 0.0025], ["In", 0.2575, 0.0001, 0.0122], ["In", 0.9827, 0.7706, 0.9985], ["In", 0.2546, 0.4957, 0.9973], ["In", 0.4914, 0.2489, 0.9932], ["In", 0.7371, 0.9951, 0.0024], ["In", 0.4726, 0.7517, 0.0022], ["In", 0.7269, 0.5314, 0.9974], ["O", 0.904, 0.7691, 0.8524], ["O", 0.0833, 0.5405, 0.5862], ["O", 0.7343, 0.9087, 0.6634], ["Ti", 0.2544, 0.0214, 0.794], ["O", 0.9625, 0.9383, 0.789], ["O", 0.42, 0.356, 0.6826], ["O", 0.7588, 0.7168, 0.5242], ["Ti", 0.5735, 0.7125, 0.9208], ["Ti", 0.2319, 0.7274, 0.7917], ["O", 0.635, 0.9075, 0.5121], ["O", 0.8491, 0.3735, 0.7227], ["Ti", 0.418, 0.5683, 0.5715], ["Ti", 0.3601, 0.6273, 0.8906], ["O", 0.6823, 0.2464, 0.8569], ["Ti", 0.3953, 0.8772, 0.7261], ["O", 0.2442, 0.498, 0.6898], ["O", 0.1738, 0.1528, 0.7901], ["O", 0.8091, 0.5485, 0.939], ["O", 0.7646, 0.1259, 0.7247], ["O", 0.8809, 0.1193, 0.5093], ["O", 0.6409, 0.3131, 0.6881], ["O", 0.2998, 0.9902, 0.741], ["Ti", 0.7539, 0.022, 0.5212], ["Ti", 0.3796, 0.0848, 0.8742], ["O", 0.719, 0.1121, 0.5704], ["O", 0.9154, 0.3465, 0.4815], ["O", 0.7189, 0.7411, 0.9019], ["Ti", 0.9083, 0.8224, 0.548], ["Ti", 0.7816, 0.2621, 0.6932], ["Ti", 0.9697, 0.2096, 0.6249], ["O", 0.4991, 0.4713, 0.5339], ["O", 0.763, 0.9238, 0.7465], ["O", 0.5303, 0.0796, 0.8949], ["O", 0.798, 0.0964, 0.8158], ["O", 0.1794, 0.376, 0.8298], ["Ti", 0.0133, 0.6727, 0.6142], ["O", 0.863, 0.8997, 0.492], ["O", 0.229, 0.2254, 0.6863], ["O", 0.8817, 0.6106, 0.6312], ["O", 0.1531, 0.7513, 0.5827], ["O", 0.3378, 0.8126, 0.6775], ["O", 0.9262, 0.3725, 0.9752], ["O", 0.2056, 0.7469, 0.9019], ["O", 0.0389, 0.9339, 0.8826], ["O", 0.9775, 0.7242, 0.9341], ["Ti", 0.1663, 0.4053, 0.5768], ["O", 0.1112, 0.35, 0.5291], ["O", 0.6392, 0.5119, 0.6473], ["Ti", 0.3127, 0.3719, 0.9083], ["O", 0.193, 0.8882, 0.8224], ["Ti", 0.9107, 0.433, 0.9249], ["O", 0.3404, 0.3974, 0.7674], ["O", 0.8536, 0.5652, 0.8582], ["O", 0.9505, 0.8216, 0.607], ["Ti", 0.733, 0.2658, 0.578], ["Ti", 0.1139, 0.6325, 0.9302], ["O", 0.5831, 0.0733, 0.9802], ["Ti", 0.6491, 0.7874, 0.5531], ["Ti", 0.9838, 0.4276, 0.7423], ["O", 0.8644, 0.3206, 0.892], ["Ti", 0.5492, 0.3863, 0.6504], ["O", 0.1136, 0.1116, 0.6088], ["O", 0.3693, 0.7843, 0.7702], ["O", 0.9486, 0.8237, 0.6998], ["O", 0.8473, 0.6928, 0.7711], ["Ti", 0.8594, 0.0529, 0.7703], ["O", 0.5065, 0.6446, 0.8747], ["O", 0.5866, 0.2935, 0.9403], ["O", 0.258, 0.5278, 0.9273], ["O", 0.2123, 0.0914, 0.8716], ["O", 0.1025, 0.3188, 0.6188], ["O", 0.2692, 0.7441, 0.5147], ["Ti", 0.0178, 0.8564, 0.8306], ["O", 0.7262, 0.6978, 0.6964], ["O", 0.9814, 0.2093, 0.6817], ["O", 0.9116, 0.0545, 0.6195], ["Ti", 0.9479, 0.0063, 0.9252], ["O", 0.3498, 0.1097, 0.9421], ["O", 0.0179, 0.1321, 0.9424], ["Ti", 0.4847, 0.989, 0.9481], ["O", 0.5656, 0.8644, 0.9376], ["O", 0.5338, 0.9431, 0.7186], ["Ti", 0.146, 0.6412, 0.5425], ["Ti", 0.8498, 0.6747, 0.8991], ["O", 0.8174, 0.2724, 0.6352], ["O", 0.1268, 0.6309, 0.9859], ["O", 0.9584, 0.1754, 0.7621], ["Ti", 0.8281, 0.1915, 0.864], ["Ti", 0.3742, 0.811, 0.5475], ["Ti", 0.8188, 0.7859, 0.7276], ["O", 0.9815, 0.6869, 0.5459], ["O", 0.7737, 0.9046, 0.5692], ["O", 0.2989, 0.3043, 0.5863], ["Ti", 0.0322, 0.9699, 0.6039], ["O", 0.4055, 0.2537, 0.8783], ["O", 0.6051, 0.6427, 0.9722], ["O", 0.5036, 0.7203, 0.5401], ["Ti", 0.292, 0.3662, 0.7126], ["O", 0.6635, 0.102, 0.4838], ["Ti", 0.5638, 0.2343, 0.891], ["Ti", 0.0769, 0.1806, 0.7287], ["Ti", 0.0896, 0.8799, 0.7015], ["Ti", 0.6709, 0.002, 0.7033], ["O", 0.2889, 0.6429, 0.8355], ["Ti", 0.4294, 0.0322, 0.5809], ["O", 0.1767, 0.1634, 0.9938], ["O", 0.395, 0.9109, 0.9874], ["O", 0.6655, 0.7238, 0.6059], ["O", 0.4615, 0.1657, 0.5509], ["O", 0.0178, 0.9396, 0.5464], ["O", 0.3627, 0.7031, 0.5989], ["Ti", 0.2336, 0.201, 0.6298], ["O", 0.1751, 0.9679, 0.9454], ["O", 0.5819, 0.3084, 0.5987], ["O", 0.9148, 0.2646, 0.5696], ["O", 0.2716, 0.5286, 0.5523], ["O", 0.715, 0.3143, 0.5274], ["O", 0.1125, 0.3401, 0.7378], ["O", 0.3188, 0.9085, 0.5913], ["O", 0.9724, 0.4885, 0.793], ["Ti", 0.2807, 0.4755, 0.8111], ["O", 0.5571, 0.9538, 0.5965], ["O", 0.9957, 0.1983, 0.8477], ["O", 0.8865, 0.9262, 0.9704], ["O", 0.3602, 0.3619, 0.9631], ["O", 0.1357, 0.9086, 0.6456], ["Ti", 0.7005, 0.9963, 0.6175], ["O", 0.8263, 0.0738, 0.902], ["O", 0.3547, 0.1082, 0.6227], ["O", 0.4346, 0.4661, 0.6099], ["O", 0.0194, 0.5545, 0.7115], ["O", 0.4122, 0.9509, 0.5241], ["Ti", 0.9281, 0.6281, 0.8133], ["Ti", 0.1369, 0.2251, 0.8444], ["O", 0.6517, 0.0976, 0.6554], ["Ti", 0.1564, 0.6135, 0.7094], ["O", 0.116, 0.6068, 0.4849], ["O", 0.3596, 0.9337, 0.8931], ["O", 0.1613, 0.7716, 0.7347], ["O", 0.3679, 0.4681, 0.8644], ["O", 0.4097, 0.6971, 0.9399], ["Ti", 0.9824, 0.2489, 0.5181], ["Ti", 0.1936, 0.1377, 0.9388], ["O", 0.0385, 0.5131, 0.9086], ["O", 0.0983, 0.1519, 0.4927], ["O", 0.3867, 0.0587, 0.8178], ["O", 0.3726, 0.3276, 0.5013], ["Ti", 0.2583, 0.7949, 0.6289], ["O", 0.1851, 0.2802, 0.9069], ["O", 0.0848, 0.0218, 0.72], ["Ti", 0.4406, 0.3166, 0.558], ["Ti", 0.207, 0.9015, 0.8951], ["Ti", 0.7299, 0.6342, 0.645], ["O", 0.2151, 0.583, 0.7669], ["O", 0.1316, 0.6915, 0.6565], ["O", 0.0697, 0.7114, 0.811]]}, "definitions": "The barrier for holes is the channel's valence edge less the insulator's, and that for electrons is the insulator's conduction edge less the channel's. By our own rule, the glass's valence edge passes over one filled level for every 20 anions, which in oxides usually puts it 0.2 to 0.7 eV under the highest, and with nitrogen can put it further. Its conduction edge passes over up to as many empty levels that are spread over fewer than ten atoms.", "run_times": ["r²SCAN and HSE06 on the channel's crystal in our DFT code (8 atoms): 28 s on 16 vCPUs (AMD EPYC).", "melt, quench and vibrations of the glass with PET-MAD, 6 runs (105 atoms): 1,273 to 3,228 s each on 4 vCPUs (AMD EPYC, Intel Xeon).", "r²SCAN relaxation of the glass in our DFT code, 6 runs (105 atoms): 143 to 1,404 s each on 16 vCPUs (AMD EPYC, Intel Xeon).", "levels of the glass in our DFT code, once with HSE06 and twice with dielectric-dependent PBE0, 6 runs (105 atoms): 282 to 732 s each on 16 vCPUs (AMD EPYC).", "melt and quench of the insulator on the channel with PET-MAD, 10 runs (244 atoms): 1,035 to 1,483 s each on 16 vCPUs (AMD EPYC).", "r²SCAN relaxation of the stack in our DFT code, 10 runs (244 atoms): 251 to 513 s each on 16 vCPUs (AMD EPYC, Intel Xeon)."]}